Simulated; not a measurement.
{"formula": "SrSn(PO4)2", "space_group": "C2/c", "property": "Bader charges", "method": {"name": "r²SCAN, with Bader's analysis of the density", "program": "our DFT code", "known_error": "In our tests on over 100 crystals, our DFT code's and VASP's mean charges of an element differed by 0.01 e in the median, and by about 0.3 e at most, in perchlorates, where our DFT code's match a calculation with all the electrons."}, "notes": ["Sites are numbered by element in the order of the structure's list, and are given only where an element's atoms differ by 0.05 e or more.", "A Bader charge is not an oxidation state: in a salt it's usually smaller, and in an alloy it also counts how the atoms share the space.", "Our own script averages the atoms' charges, and gives any maximum of the density on a bond between two like atoms of a non-metal or metalloid to those atoms.", "The values leave out spin–orbit coupling.", "The remaining notes are on the crystal's structure and ground state.", "The gap in r²SCAN is typically 20 to 30% too narrow, by our tests."], "values": {"mean_charges_e": {"Sr": 1.73, "Sn": 2.74, "P": 3.89, "O": -1.53}, "charges_of_unlike_sites_e": {"O1": -1.57, "O2": -1.51, "O3": -1.52, "O4": -1.51}, "mean_basin_volumes_Å3": {"Sr": 17.7, "Sn": 9.4, "P": 2.8, "O": 15.8}}, "structure": {"cell": {"a": 16.746, "b": 5.239, "c": 8.133, "beta": 115.98}, "sites": [["Sr", "4e", 0, 0.6795, 0.25], ["Sn", "4c", 0.25, 0.25, 0], ["P", "8f", 0.1415, 0.2383, 0.258], ["O", "8f", 0.0513, 0.2801, 0.1013], ["O", "8f", 0.1416, 0.0198, 0.8544], ["O", "8f", 0.1584, 0.459, 0.3983], ["O", "8f", 0.2209, 0.2296, 0.2127]], "relaxed_in": "r²SCAN", "starting_structure": "a measured one from the Crystallography Open Database"}, "ground_state": {"method": "r²SCAN", "program": "our DFT code", "energy_above_hull_meV_per_atom": 0, "magnetic_order": "none"}, "run_times": {"this_property": ["Our DFT code, r²SCAN single point with Bader charges (24 atoms, 135 k-points): 16 s on 16 vCPUs (AMD EPYC)."]}}